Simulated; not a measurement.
{"formula": "AgAu3Zn2", "space_group": "Cmmm", "property": "Mössbauer parameters", "of": {"nucleus": "197Au"}, "method": {"name": "r²SCAN", "program": "dft", "known_error": "Those of linear gold(I) were 11 to 38% too small, and those of square-planar gold(III) up to 1.9 mm/s off, most of all where the measured one is near zero."}, "notes": ["Spin–orbit coupling is left out, which can move the gradients at and beside Au. In our tests it moved some heavy elements' by next to nothing, and Bi's in Bi₂Se₃ by over half."], "caution": "Some of these results are doubtful; see the notes after them.", "values": {"sites": {"Au1": {"isomer_shift_mm_per_s": null, "quadrupole_splitting_mm_per_s": 1.01, "Vzz_1e21_V_per_m2": 8.84, "asymmetry": 0.69, "Vzz_axis": "along b"}, "Au2": {"isomer_shift_mm_per_s": null, "quadrupole_splitting_mm_per_s": -0.21, "Vzz_1e21_V_per_m2": -1.78, "asymmetry": 0.78, "Vzz_axis": "along b"}}}, "structure": {"cell": {"a": 4.61, "b": 13.73, "c": 3.087}, "sites": [["Ag", "2a", 0, 0, 0], ["Au", "2c", 0.5, 0, 0.5], ["Au", "4j", 0, 0.1803, 0.5], ["Zn", "4i", 0, 0.3418, 0]], "relaxed_in": "r²SCAN", "starting_structure": "a calculated one from the Alexandria database"}, "ground_state": {"method": "r²SCAN", "program": "dft", "energy_above_hull_meV_per_atom": 19, "magnetic_order": "none"}, "notes_on_the_results": {"notes": ["The parameters are for atoms at rest. Velocities are for the γ ray of 77.3 keV. The splitting has the sign of eQVzz, for the ground level's tabulated quadrupole moment Q of +547 mb (Stone, IAEA, INDC(NDS)-0833, 2021). A site's number counts its element's sites in the structure's order.", "At Au1 the isomer shift comes out as +1.89 mm/s.", "At Au2 the isomer shift comes out as +1.52 mm/s.", "At Au2, a coarser mesh of k-points changes the quadrupole splitting by 0.02 mm/s.", "By Löwdin's projections in the DFT code, Au1's d orbitals hold 9.79 electrons, and dxy + dx²−y² − (dxz + dyz)/2 − dz² is +0.01, with z along the axis of Vzz; Au2's d orbitals hold 9.80 electrons, and dxy + dx²−y² − (dxz + dyz)/2 − dz² is 0.00, with z along the axis of Vzz. These counts move charge from anions to cations, so they compare only between sites with like neighbours, and to about 0.03 electron. A positive imbalance makes Vzz more positive, but uneven p orbitals, which aren't counted, often outweigh it.", "The isomer shift is against a source in Pt, from the density at the nucleus by a straight line that is fitted to the measured shifts of 12 sites. It misses those by nearly a fifth of their range, so the shift isn't given as a value."]}, "run_times": {"this_property": ["r²SCAN single point with electric field gradients (6 atoms, 3,888 k-points): 70 s on 4 vCPUs (Intel Xeon).", "r²SCAN single point with electric field gradients on a coarser k-mesh as a check (6 atoms, 1,950 k-points): 28 s on 4 vCPUs (Intel Xeon).", "r²SCAN single point (6 atoms, 864 k-points): 26 s on 4 vCPUs (AMD EPYC).", "Together these used 8.3 vCPU-minutes."]}}